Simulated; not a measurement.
{"title": "A matched pair for the selective deposition of HfO₂: Hf(NO₃)₄, with SiMe₂(NMe₂)₂ as the inhibitor, on Ru(0001) and on HfO₂", "precursor": "Hf(NO₃)₄ [tetrakis(nitrato)hafnium]", "inhibitor": "SiMe₂(NMe₂)₂ [bis(dimethylamino)dimethylsilane]", "co-reactant": "H₂O [water]", "series": ["Selective deposition: each precursor, after SiMe₂(NMe₂)₂ [bis(dimethylamino)dimethylsilane], on two surfaces. The first is bare Ru(0001), and the second is amorphous HfO₂ with 6.7 OH per nm²", "Selective deposition: Hf(NO₃)₄ [tetrakis(nitrato)hafnium], after each inhibitor, on two surfaces. The first is bare Ru(0001), and the second is amorphous HfO₂ with 6.7 OH per nm²"], "method": "Plane-wave PAW DFT, on periodic slabs. Learned potentials quenched any glass and proposed the poses and paths, and r²SCAN+rVV10 refined the lowest, so it gives the structures, bond lengths and charges. The other functionals' energies are single points on those structures, with hybrids only where the slab has a gap. A lower pose or path may exist, and only a few sorts of first reaction were searched. On a layer those were up to three sorts at what is left of the surface, and one attack on the inhibitor.", "known_errors": "Such calculations failed our test of whether they predict a measured selectivity. A kinetic rule, which we fixed beforehand, turned their energies into a call of growth on one surface, on the other, or with no selectivity. It was right for 22 of 50 published cases (44%), where always saying “no selectivity” is right for 25. Of the 25 selective cases it got 6 and had 3 backwards, and it called 9 of the other 25 selective. Where all the functionals agreed it was right for 19 of 38. On 24 further cases it got 11, as does that same guess. This tests the slabs, the energies and that rule together, and says nothing of any one energy's accuracy. The simpler comparisons of rates that are given here weren't tested themselves, and neither they nor the methods' agreement should be read as a forecast of whether or where a film grows. Each surface is one small, ideal patch, which is taken to stay as it is. A rate is that of the most reactive site that was found, however scarce, so a face with few such sites can seem as reactive as one with many. Steps, grain boundaries, dirt, later reactions, the precursor's decomposition in the gas and the growth of nuclei are left out, so a ratio of first steps' rates isn't a film's selectivity. This method's transition states missed our check against measurements: r²SCAN+rVV10 put 18 of 19, mostly of small molecules on silicon and metals, lower against the gas than experiments do, and was off by 0.38 eV on average (76% of their mean size, or 3.7 decades in a rate at 250 °C), and rev-vdW-DF2 by 0.30 eV (59%). A second check judged r²SCAN+rVV10's mean errors by pass marks that we fixed beforehand. Its measurements are mostly of small molecules, and its desorptions mostly of weakly bound ones, near 200 K. The 55 free-energy barriers to desorption from metals were 22% off, mostly too high, which passes, but is no better than guessing one value for all (rev-vdW-DF2 was 30% off, mostly too low, and misses). Without Au and Ag r²SCAN+rVV10's error is 32%, which would miss. The 31 on bare oxides and graphite were 18% off, which passes (rev-vdW-DF2 was 29% off, and misses). The 20 prefactors of desorption were 1.5 decades off, mostly too high, which only just passes, but is no better than guessing one value for all. The 16 free-energy barriers to a first reaction on metals were 26% off, mostly too low, which misses (rev-vdW-DF2 was 26% off, mostly too low, and misses). The 14 free-energy barriers to a layer's decomposition on metals were 51% off, mostly too high, which misses, and is no better than guessing one value for all (rev-vdW-DF2 was 50% off, and misses). The worst was four times too high, in a perfect layer that left its fragments no free site, and 3 more layers gave no value. The 10 chances that a precursor reacts at a collision were 4.2 decades off, too high in 8, which misses, and is no better than guessing one value for all (rev-vdW-DF2 was 4.0 decades off, too high in 8, and misses). About half of those references are our estimates from the dose that saturates a face, whereas the calculation is for its best site. The 12 chances that H₂ or CH₄ reacts at a collision with a metal were 1.6 decades off, too high in 12, which passes (rev-vdW-DF2 was 1.0 decades off, too high in 10, and passes). The 43 full layers' densities were 27% off, which misses. On metals the outcome was right for 42 of 43 molecules that react on heating, and 18 of 27 that leave whole, which misses. Another 5 of its slowest cases hadn't ended. No rate was checked for a precursor of Mo, Ru or Hf, on a native oxide, or for any precursor on a layer.", "definitions": "Energies are electronic ones, in eV, with no zero-point term. A binding energy, a top and a reaction energy count from the surface and the molecule apart, and are negative where they lie lower. A reaction's top is its highest saddle, or what stands in for one, and its products may lie higher still. Its barrier is that top above the whole molecule's bound state, as it's given. No barrier was searched between that state and the gas or a path's start, so the desorption barrier is taken as the binding's size. A reaction's values are those of the site where its path was followed, and its product may lie lower at another. A table of the fastest reaction's rates takes each method's own fastest at each temperature. But on a layer each reaction's way in from the gas was followed too, and gives the top where it's the harder step. A layer's loss counts from the intact layer, with any co-reactant apart. It's that of one of the better-held molecules, so a weaker one may go sooner, and the last ones later. A method that has no value for it is given r²SCAN+rVV10's in the fates. Those and the uptakes are a freshly dosed layer's, before any co-reactant. A star marks what is bound to the surface, and ·H a molecule or ligand that has taken up a hydrogen.", "rates": {"about": "Rates are by transition-state theory, from each named method's energies on r²SCAN+rVV10's structures, with a value for each temperature. The spread is the range of the methods' logarithms. rev-vdW-DF2 and optB88-vdW are close kin, so their agreement shows little. Gases are ideal, with their translation, rigid rotation, symmetry number and spin. Calculated vibrations are r²SCAN+rVV10's harmonic ones, of the whole molecule and of the surface's light atoms that it engages. A small imaginary one counts as real, and any under 50 cm⁻¹ is raised to that. Estimated vibrations come from a rule of ours, which turns a gas's rigid motions into soft vibrations and is fitted to calculated ones, so their prefactors are only typical ones. On 919 calculated states, most of them outside that fit, it misses the free energy's thermal part by 12% on average (about 13-fold in a rate at 280 °C), and by far more with bulky ligands, so it's shifted to match a like calculated state where there is one. For a bulky precursor that is bonded or reacting on an insulator's layer, that shift instead comes from fits of ours to how tightly its structure is held, made on about 4,000 calculated states. With each face left out in turn, they miss those states' thermal part by 5% on average (about threefold in a rate at 250 °C). They're less sure in the most crowded states, and at a top that is no saddle. On a conductor's layer the same fits are used, and are less sure, since they were made on insulators. They're corrected there by half of their mean miss on the clean face, for that precursor or else for others. Every site is taken to cover 0.2 nm², to match the calculated one, to ignore its neighbours and to trap each molecule that strikes it while it's empty. Desorption follows from that by detailed balance. “At once” marks a constant over kT/h, about 10¹³ s⁻¹, where this theory fails and no spread is given. A reaction's rate is how fast an unreacted site is converted for good, if that were its only reaction. A product can fall back until its by-product leaves, or until a further step uses it up, which is assumed to take a second. Only the time that a site spends unreacted is counted, so a rate can exceed that step's. A layer's group that leaves as a molecule counts as lost only once it's in the gas. An H atom that splits off an arriving molecule on a metal is assumed not to return. The rate includes the wait for a molecule, so it can't exceed the collisions, and methods that all reach that limit may still differ on the barrier. Tunnelling, other conformers and a weakly bound molecule's free gliding are left out, so the spread isn't the whole error. These are single steps on an ideal face, and not rates of growth.", "celsius": [150, 250, 350], "pressures_Pa": {"precursor": 10, "inhibitor": 100, "co-reactant": 100}}, "surfaces": {"Ru(0001)": {"is": "bare Ru(0001)", "work_function_eV": {"r²SCAN+rVV10": 5.15}}, "HfO₂": {"is": "amorphous HfO₂ with 6.7 OH per nm²", "note": "This is one patch of 1.2 nm² of one glass, whose sites differ from each other and from other patches'.", "slab's_band_edges_from_the_vacuum_eV": {"r²SCAN+rVV10": {"highest_filled": -5.69, "lowest_empty": -1.4}, "HSE06-D3(BJ)": {"highest_filled": -6.39, "lowest_empty": -1.07}}}}, "precursor_on_the_clean_surfaces": {"Ru(0001)": {"cell": "1.01 nm², 64 atoms before the gas, 3×3 k-points and 540 eV", "whole_molecule": "No adsorbed state in which it stays whole is given.", "fastest_reaction_by_r²SCAN+rVV10_at_250_C": {"equation": "Hf(NO₃)₄ → HfN₄O₁₁* + O*, in which further bonds part too", "doubts": ["Some of these results are doubtful; see the notes after them."], "sort": "scission of its N–O bond", "bader_charge_of_the_gas's_atoms_at_its_end_e": -2.64, "reaction_energy_eV": {"r²SCAN+rVV10": -7.15, "rev-vdW-DF2": -6.37, "optB88-vdW": -6.58, "spread": "0.78 eV (11%)"}, "vibrations": "calculated", "notes_on_the_results": {"doubts": ["No barrier was found on the path to its product, so its rate is an upper limit.", "Bonds other than its own changed too, and the energies include that."]}}, "notes_on_the_results": {"doubts": ["No bound state of the whole molecule was found, as the poses that DFT relaxed reacted."]}}, "HfO₂": {"cell": "1.19 nm², 105 atoms before the gas, 1×1 k-points and 540 eV", "doubts": ["Some of these results are doubtful; see the notes after them."], "whole_molecule": {"held_by": "1 bond between its Hf and the face's O, 1 bond between its O and the face's Hf and 3 hydrogen bonds between its O and the face's H", "shortest_distances_Å": {"its Hf to the face's O": 2.08, "its O to the face's Hf": 2.61, "its O to the face's H": 1.91}, "its_most_stretched_bond": "Hf–O, by 6%", "bader_charge_of_the_bound_molecule_e": -0.21, "binding_energy_eV": {"r²SCAN+rVV10": -2.53, "rev-vdW-DF2": -2.03, "optB88-vdW": -2.38, "HSE06-D3(BJ)": -2.46, "ωB97M-V": -2.56, "spread": "0.53 eV (21%)"}, "vibrations": "calculated", "desorption": {"log10_prefactor_per_second_at_250_C": 20.7, "log10_rate_constant_per_second": {"r²SCAN+rVV10": [-8.3, -2.8, 1.0], "rev-vdW-DF2": [-2.4, 2.0, 5.0], "optB88-vdW": [-6.6, -1.3, 2.2], "HSE06-D3(BJ)": [-7.5, -2.1, 1.5], "ωB97M-V": [-8.7, -3.1, 0.7], "spread": [6.3, 5.1, 4.3]}}}, "fastest_reaction_by_r²SCAN+rVV10_at_250_C": {"equation": "O–H* + Hf(NO₃)₄ → O–Hf(NO₃)₃* + HNO₃", "sort": "exchange of its NO₃ with the face's O–H", "lengths_at_its_top_Å": {"O–H, parting": 0.97, "H–O, forming": 1.98, "Hf–O, forming": 2.17}, "reaction_energy_with_the_by_product_in_the_gas_eV": {"r²SCAN+rVV10": -1.39, "rev-vdW-DF2": -1.08, "optB88-vdW": -1.32, "HSE06-D3(BJ)": -1.43, "ωB97M-V": -1.44, "spread": "0.36 eV (26%)"}, "desorption_barrier_of_the_by_product_eV": {"r²SCAN+rVV10": 0.4, "rev-vdW-DF2": 0.23, "optB88-vdW": 0.39, "HSE06-D3(BJ)": 0.26, "ωB97M-V": 0.46, "spread": "0.23 eV (58%)"}, "vibrations": "calculated", "log10_prefactor_per_second_at_250_C": 13.1}, "other_reactions": [{"equation": "Hf(NO₃)₄ → Hf(NO₃)₃* + NO₃* (one of its paths)", "doubts": ["Some of these results are doubtful; see the notes after them."], "r²SCAN+rVV10": {"reaction_energy_eV": -2.81}, "notes_on_the_results": {"doubts": ["At 250 °C its product mostly falls back.", "Its saddle is that of one stage of the reaction, and wasn't joined to the reactants and the product, so a higher one may lie on the way."]}}, {"equation": "Hf(NO₃)₄ → Hf(NO₃)₃* + NO₃* (one of its paths)", "notes_on_the_results": {"doubts": ["No path was found."]}}], "notes_on_the_results": {"doubts": ["The lowest pose, at -2.86 eV in r²SCAN+rVV10, has one of the molecule's own bonds open. It isn't taken as the bound molecule, as a reaction's path opens such a bond on its way. That can be easy, and a molecule that settles in that pose is held more firmly, and may face higher barriers, than is given.", "No result was reached for scission of its Hf–NO₃ bond, which might be fast."]}}}, "inhibitor_on_the_clean_surfaces": {"Ru(0001)": {"cell": "1.01 nm², 64 atoms before the gas, 3×3 k-points and 510 eV", "whole_molecule": {"held_by": "2 bonds between its N and the face's Ru", "shortest_distances_Å": {"its N to the face's Ru": 2.3}, "its_most_stretched_bond": "Si–N, by 4%", "bader_charge_of_the_bound_molecule_e": 0.05, "binding_energy_eV": {"r²SCAN+rVV10": -2.08, "rev-vdW-DF2": -1.63, "optB88-vdW": -1.66, "spread": "0.45 eV (22%)"}, "vibrations": "calculated", "desorption": {"log10_prefactor_per_second_at_250_C": 20.5, "log10_rate_constant_per_second": {"r²SCAN+rVV10": [-3.6, 1.0, 4.1], "rev-vdW-DF2": [1.7, 5.3, 7.8], "optB88-vdW": [1.4, 5.0, 7.5], "spread": [5.3, 4.3, 3.7]}}}, "fastest_reaction_by_r²SCAN+rVV10_at_250_C": {"equation": "SiMe₂(NMe₂)₂ → C₆H₁₇N₂Si* + H*, by C–H scission", "doubts": ["Some of these results are doubtful; see the notes after them."], "sort": "scission of one of its C–H bonds", "lengths_at_its_top_Å": {"C–H, parting": 1.42}, "bader_charge_of_the_gas's_atoms_at_its_end_e": -0.55, "reaction_energy_eV": {"r²SCAN+rVV10": -2.75, "rev-vdW-DF2": -2.23, "optB88-vdW": -2.15, "spread": "0.60 eV (22%)"}, "vibrations": "calculated", "log10_prefactor_per_second_at_250_C": 12.3, "notes_on_the_results": {"doubts": ["Its reaction energy is that of a lower form of the product, to which no way was calculated."]}}, "other_reactions": [{"equation": "SiMe₂(NMe₂)₂ → SiMe₂(NMe₂)* + NMe₂*", "r²SCAN+rVV10": {"reaction_energy_eV": -2.41}, "notes_on_the_results": {"doubts": ["At 250 °C its product mostly falls back."]}}]}, "HfO₂": {"cell": "1.19 nm², 105 atoms before the gas, 1×1 k-points and 540 eV", "whole_molecule": {"held_by": "1 bond between its N and the face's Hf", "shortest_distances_Å": {"its N to the face's Hf": 2.64}, "its_most_stretched_bond": "Si–N, by 5%", "bader_charge_of_the_bound_molecule_e": 0.03, "binding_energy_eV": {"r²SCAN+rVV10": -1.23, "rev-vdW-DF2": -0.95, "optB88-vdW": -1.27, "HSE06-D3(BJ)": -1.35, "ωB97M-V": -1.39, "spread": "0.44 eV (36%)"}, "vibrations": "calculated", "desorption": {"log10_prefactor_per_second_at_250_C": 19.9, "log10_rate_constant_per_second": {"r²SCAN+rVV10": [6.8, 9.3, 11.0], "rev-vdW-DF2": [10.1, 12.0, "at once"], "optB88-vdW": [6.4, 9.0, 10.7], "HSE06-D3(BJ)": [5.3, 8.1, 10.0], "ωB97M-V": [5.0, 7.8, 9.7], "spread": [5.1, 4.2, null]}}}, "fastest_reaction_by_r²SCAN+rVV10_at_250_C": {"equation": "O–H* + SiMe₂(NMe₂)₂ → O–SiMe₂(NMe₂)* + HNMe₂", "sort": "exchange of its NMe₂ with the face's O–H", "lengths_at_its_top_Å": {"O–H, parting": 1.02, "H–N, forming": 1.61, "Si–O, forming": 2.42}, "reaction_energy_with_the_by_product_in_the_gas_eV": {"r²SCAN+rVV10": -1.39, "rev-vdW-DF2": -1.27, "optB88-vdW": -1.4, "HSE06-D3(BJ)": -1.47, "ωB97M-V": -1.35, "spread": "0.20 eV (14%)"}, "desorption_barrier_of_the_by_product_eV": {"r²SCAN+rVV10": 0.76, "rev-vdW-DF2": 0.74, "optB88-vdW": 0.87, "HSE06-D3(BJ)": 0.85, "ωB97M-V": 0.75, "spread": "0.13 eV (17%)"}, "vibrations": "calculated", "log10_prefactor_per_second_at_250_C": 11.0}, "other_reactions": [{"equation": "SiMe₂(NMe₂)₂ → SiMe₂(NMe₂)* + NMe₂*", "doubts": ["Some of these results are doubtful; see the notes after them."], "r²SCAN+rVV10": {"reaction_energy_eV": -0.83}, "notes_on_the_results": {"doubts": ["At 250 °C its product mostly falls back.", "Its reaction energy is that of a lower form of the product, to which no way was calculated."]}}]}}, "inhibitor_layers": {"Ru(0001)": {"form": "a layer of SiC₆H₁₇N₂ from SiMe₂(NMe₂)₂, held by C–Ru and N–Ru bonds (SiMe₂(NMe₂)₂ → SiC₆H₁₇N₂* + ½ H₂)", "molecules_in_the_cell": 3, "molecules_per_nm2": 1.9, "height_Å": 5.5, "bonds_to_the_face": {"C–Ru": {"for_each_molecule": 1.7, "mean_Å": 2.22}, "N–Ru": {"for_each_molecule": 1.3, "mean_Å": 2.29}}, "share_of_the_face_hidden_from_above": 0.93, "widest_opening_from_above_Å": 1.3, "widest_opening_with_one_missing_Å": 5.4, "energy_of_adding_the_first_eV": {"r²SCAN+rVV10": -2.2, "rev-vdW-DF2": -1.79, "optB88-vdW": -1.77, "spread": "0.43 eV (20%)"}, "loss_by_heat": {"equation": "C₆H₁₇N₂Si* → CH₂* + C₅H₁₅N₂Si*", "doubts": ["Only the scission of one of each molecule's Si–C bonds was searched. Its other bonds may part far sooner.", "Some of these results are doubtful; see the notes after them."], "reaction_energy_eV": {"r²SCAN+rVV10": -0.59, "rev-vdW-DF2": -0.53, "optB88-vdW": -0.32, "spread": "0.27 eV (46%)"}, "vibrations": "calculated and estimated", "log10_rate_of_crossing_its_top_per_molecule_per_second": {"r²SCAN+rVV10": [10.8, 11.1, 11.4], "rev-vdW-DF2": [10.8, 11.2, 11.4], "optB88-vdW": [8.9, 9.6, 10.1], "spread": [1.9, 1.6, 1.3]}, "notes_on_the_results": {"doubts": ["By r²SCAN+rVV10 at 250 °C its product mostly falls back, so its rate of crossing is an upper limit on its decomposing by this path.", "In C₆H₁₇N₂Si* → CH₂* + C₅H₁₅N₂Si* nothing was followed to the gas. Its products were reached by no joined path, and may still lie far above their lowest places. So the molecule may decompose nearly as fast as it crosses that top.", "Its reaction energy is that of a lower form of the product, to which no way was calculated."]}}, "loss_by_H₂O": {"equation": "C₆H₁₇N₂Si* + H₂O → SiMe₂(NMe₂)₂ + OH*", "doubts": ["Some of these results are doubtful; see the notes after them."], "reaction_energy_with_the_by_product_in_the_gas_eV": {"r²SCAN+rVV10": 0.78, "rev-vdW-DF2": 0.56, "optB88-vdW": 0.63, "spread": "0.22 eV (28%)"}, "vibrations": "calculated", "log10_rate_per_molecule_per_second": {"r²SCAN+rVV10": [-1.4, -0.7, -0.3], "rev-vdW-DF2": [-3.0, -2.0, -1.3], "optB88-vdW": [-2.7, -1.8, -1.1], "spread": [1.6, 1.3, 1.0]}, "notes_on_the_results": {"doubts": ["The layer is crowded, in that its weakest molecule gains 1.4 eV less than a lone one in r²SCAN+rVV10. Any one molecule's loss can relieve that, so a fast loss may only thin the layer."]}}}, "HfO₂": {"form": "a layer of SiC₄H₁₂N from SiMe₂(NMe₂)₂, held by Si–O bonds, in place of some of the face's H (SiMe₂(NMe₂)₂ + H* → SiC₄H₁₂N* + C₂H₇N)", "molecules_in_the_cell": 2, "molecules_per_nm2": 1.7, "height_Å": 3.8, "bonds_to_the_face": {"Si–O": {"for_each_molecule": 1.0, "mean_Å": 1.63}}, "hydrogen_bonds": {"the face's O–H to its N": {"for_each_molecule": 1.0, "mean_Å": 1.73}}, "share_of_the_face_hidden_from_above": 0.65, "widest_opening_from_above_Å": 3.9, "widest_opening_with_one_missing_Å": 8.4, "face's_protons_left_in_the_cell": {"O–H": 6}, "energy_of_adding_the_first_eV": {"r²SCAN+rVV10": -1.39, "rev-vdW-DF2": -1.26, "optB88-vdW": -1.4, "HSE06-D3(BJ)": -1.47, "ωB97M-V": -1.35, "spread": "0.21 eV (15%)"}, "loss_by_heat": {"equation": "C₄H₁₂NOSi* + H* → C₄H₁₃NOSi", "note": "In r²SCAN+rVV10 its top is crossed far faster than this, and the rate is set by the escape of what leaves.", "reaction_energy_with_the_by_product_adsorbed_eV": {"r²SCAN+rVV10": 0.96, "rev-vdW-DF2": 1.02, "optB88-vdW": 0.99, "HSE06-D3(BJ)": 0.99, "ωB97M-V": 0.86, "spread": "0.16 eV (17%)"}, "reaction_energy_with_the_by_product_in_the_gas_eV": {"r²SCAN+rVV10": 2.64, "rev-vdW-DF2": 2.44, "optB88-vdW": 2.71, "HSE06-D3(BJ)": 2.67, "ωB97M-V": 2.68, "spread": "0.27 eV (10%)"}, "vibrations": "calculated", "log10_rate_per_molecule_per_second": {"r²SCAN+rVV10": [-11.4, -5.6, -1.7], "rev-vdW-DF2": [-9.0, -3.6, 0.0], "optB88-vdW": [-12.2, -6.2, -2.2], "HSE06-D3(BJ)": [-11.7, -5.9, -1.9], "ωB97M-V": [-11.9, -6.0, -2.0], "spread": [3.2, 2.6, 2.2]}}, "loss_by_H₂O": {"equation": "C₄H₁₂NOSi* + H₂O → C₄H₁₃NOSi + OH*", "note": "In r²SCAN+rVV10 its top is crossed far faster than this, and the rate is set by the escape of what leaves.", "reaction_energy_with_the_by_product_adsorbed_eV": {"r²SCAN+rVV10": -0.1, "rev-vdW-DF2": -0.01, "optB88-vdW": -0.12, "HSE06-D3(BJ)": -0.01, "ωB97M-V": -0.11, "spread": "0.11 eV (110%)"}, "reaction_energy_with_the_by_product_in_the_gas_eV": {"r²SCAN+rVV10": 0.99, "rev-vdW-DF2": 0.94, "optB88-vdW": 1.13, "HSE06-D3(BJ)": 1.14, "ωB97M-V": 1.01, "spread": "0.20 eV (20%)"}, "vibrations": "calculated", "log10_rate_per_molecule_per_second": {"r²SCAN+rVV10": [-3.0, -0.9, 0.6], "rev-vdW-DF2": [-2.5, -0.4, 0.9], "optB88-vdW": [-4.8, -2.3, -0.6], "HSE06-D3(BJ)": [-4.9, -2.4, -0.7], "ωB97M-V": [-3.3, -1.1, 0.4], "spread": [2.4, 2.0, 1.6]}}}}, "precursor_on_a_full_layer": {"Ru(0001)": {"note": "These take the layer as given, though r²SCAN+rVV10 doesn't show it to stay at 150 or 250 or 350 °C.", "doubts": ["Some of these results are doubtful; see the notes after them."], "not_searched": ["No further reaction was searched, since in the learned potential the precursor reacts freely with the face itself."], "whole_molecule": {"held_by": "bonding of its N to the face's Ru and bonding of its O to the face's Ru", "shortest_distances_Å": {"its O to the face's Ru": 2.16, "its N to the face's Ru": 2.2}, "height_of_its_Hf_above_the_undisturbed_layer's_highest_heavy_atom_Å": -0.8, "bader_charge_of_the_bound_molecule_e": -1.44, "binding_energy_eV": {"r²SCAN+rVV10": -2.82, "rev-vdW-DF2": -2.25, "optB88-vdW": -2.65, "spread": "0.57 eV (20%)"}, "vibrations": "estimated", "desorption": {"log10_prefactor_per_second_at_250_C": 20.7, "log10_rate_constant_per_second": {"r²SCAN+rVV10": [-12.2, -5.9, -1.7], "rev-vdW-DF2": [-5.5, -0.5, 2.9], "optB88-vdW": [-10.2, -4.3, -0.3], "spread": [6.7, 5.4, 4.6]}}}, "fastest_reaction_by_r²SCAN+rVV10_at_250_C": {"equation": "Hf(NO₃)₄ → HfN₄O₁₂*, with its ring open", "doubts": ["Some of these results are doubtful; see the notes after them."], "sort": "scission of its N–O bond", "lengths_at_its_top_Å": {"N–O, parting": 1.8}, "reaction_energy_eV": {"r²SCAN+rVV10": -4.0, "rev-vdW-DF2": -3.21, "optB88-vdW": -3.53, "spread": "0.79 eV (20%)"}, "vibrations": "estimated", "log10_prefactor_per_second_at_250_C": 13.1, "notes_on_the_results": {"doubts": ["The search moved inhibitors by up to 2.5 Å across the face, and the energies include that. No barrier to those moves was calculated, so the layer may block more than this shows."]}}, "notes_on_the_results": {"doubts": ["The search moved inhibitors by up to 2.4 Å across the face, and the energies include that. No barrier to those moves was calculated, so the layer may block more than this shows."]}}, "HfO₂": {"cell": "1.19 nm², with 139 atoms in the slab and its layer, 1×1 k-points and a cutoff of 540 eV", "not_searched": ["The products of scission of its Hf–NO₃ bond didn't keep their bonds as DFT relaxed them."], "whole_molecule": {"held_by": "no bond or hydrogen bond, going by distances", "shortest_distances_Å": {"its O to an inhibitor's H": 2.36}, "height_of_its_Hf_above_the_undisturbed_layer's_highest_heavy_atom_Å": 0.5, "bader_charge_of_the_bound_molecule_e": -0.05, "binding_energy_eV": {"r²SCAN+rVV10": -0.64, "rev-vdW-DF2": -0.46, "optB88-vdW": -0.8, "HSE06-D3(BJ)": -0.66, "spread": "0.34 eV (53%)"}, "vibrations": "estimated", "desorption": {"log10_prefactor_per_second_at_250_C": 17.7, "log10_rate_constant_per_second": {"r²SCAN+rVV10": [11.4, 12.6, "at once"], "rev-vdW-DF2": ["at once", "at once", "at once"], "optB88-vdW": [9.5, 11.0, 12.1], "HSE06-D3(BJ)": [11.1, 12.4, "at once"]}}}, "fastest_reaction_by_r²SCAN+rVV10_at_250_C": {"equation": "O–H* + Hf(NO₃)₄ → O–Hf(NO₃)₃* + HNO₃", "doubts": ["Some of these results are doubtful; see the notes after them."], "sort": "exchange of its NO₃ with the face's O–H", "lengths_at_its_top_Å": {"O–H, parting": 2.33, "H–O, forming": 0.99, "Hf–O, forming": 2.12}, "reaction_energy_with_the_by_product_in_the_gas_eV": {"r²SCAN+rVV10": -1.47, "rev-vdW-DF2": -1.11, "optB88-vdW": -1.47, "HSE06-D3(BJ)": -1.43, "spread": "0.36 eV (24%)"}, "desorption_barrier_of_the_by_product_eV": "The products lie under 0.1 eV higher apart than where the path ended, which may be a strained state.", "vibrations": "estimated", "notes_on_the_results": {"doubts": ["Its saddle is so flat that the precursor's and the reacting atoms' vibrations show no unstable mode, so it may be only a shoulder.", "Other bonds changed too, or an inhibitor was pushed up, and the energies include that."]}}, "other_reactions": [{"equation": "O–[C₄H₁₂NSi]* + Hf(NO₃)₄ → O–Hf(NO₃)₃* + [C₄H₁₂NSi]NO₃, where the inhibitor's group is in square brackets", "doubts": ["Some of these results are doubtful; see the notes after them."], "r²SCAN+rVV10": {"reaction_energy_with_the_by_product_in_the_gas_eV": -0.07}, "notes_on_the_results": {"doubts": ["Its saddle wasn't followed down to the reactants and the products."]}}]}}, "precursor_on_a_layer_with_one_molecule_missing": {"Ru(0001)": {"note": "These take the layer as given, though r²SCAN+rVV10 doesn't show it to stay at 150 or 250 or 350 °C.", "not_searched": ["No further reaction was searched, since in the learned potential the precursor reacts freely with the face itself."], "whole_molecule": "No adsorbed state in which it stays whole is given.", "fastest_reaction_by_r²SCAN+rVV10_at_250_C": {"equation": "Hf(NO₃)₄ → HfN₄O₁₂*, with its ring open, where the product has changes beyond this equation (1 more N–O bond parted)", "doubts": ["Some of these results are doubtful; see the notes after them."], "sort": "scission of its N–O bond", "reaction_energy_eV": {"r²SCAN+rVV10": -7.09, "rev-vdW-DF2": -6.32, "optB88-vdW": -6.73, "spread": "0.77 eV (11%)"}, "vibrations": "estimated", "notes_on_the_results": {"doubts": ["No barrier was found on the path to its product, so its rate is an upper limit.", "That nothing hinders its way from the gas is the learned potential's finding alone.", "Other bonds changed too, or an inhibitor was pushed up, and the energies include that."]}}, "other_reactions": [{"equation": "Hf(NO₃)₄ → its products* (O–N parted)", "doubts": ["Some of these results are doubtful; see the notes after them."], "r²SCAN+rVV10": {"reaction_energy_eV": -5.56}, "notes_on_the_results": {"doubts": ["No barrier was found.", "That nothing hinders its way from the gas is the learned potential's finding alone."]}}], "notes_on_the_results": {"doubts": ["No sound bound state of the whole precursor was found, but a pose reacted as DFT relaxed it."]}}}, "comparison": {"about": "These are calculated steps on ideal slabs, and no forecast of whether or where a film grows, even where the methods agree. A rule that we built on such steps called 22 of 50 published cases of selective deposition rightly (44%), where always saying “no selectivity” gets 25. What follows comes from the same states as the rates above. The precursor's uptake is how often an empty site gains it for at least a second. Where the bound molecule stays that long, every collision is assumed to count, less any that a calculated saddle before that state turns back. Otherwise it's the collisions times the chance of its likeliest reaction that leaves its central atom there. It has a range where a product can fall back or carry that atom off, or where the whole molecule, if it ignored its neighbours, would fill most sites but leaves within a second, as the further step that uses that state up takes a second or no time. Where r²SCAN+rVV10 has a by-product leave within that second, its calculated exit is the further step, and gives no range. By our own criterion the inhibitor stays where a lone molecule takes the layer's form within 100 s at 100 Pa, and then can't return to the gas within a second. A form that loses an H to a metal, or an acidic one to a bare metallic nitride's N or a metal's adsorbed O (whose hop to the metal is assumed), stays instead unless it's over 0.2 eV uphill in free energy, with that H adsorbed or gone as H₂ at 0.1 Pa, and always where we lack the H's energy. The layer is then taken to be complete, unless heat removes one of its molecules, or takes one over the top of a scission on a metal (other than a β hydrogen's), within a second, which may only thin it, and the precursor then has no rate. Nor has it where a form that wouldn't last crosses such a top, or loses one of two fragments other than H, sooner than it returns to the gas. Otherwise, where no form stays the surface is taken to be clean, though a few molecules may still break there, and where only another form does, whose layer wasn't calculated, the precursor has no rate. A layer is full by our own cut-off on what a further molecule gains, and a missing molecule's site is as it was before the inhibitor came. Further bonds, cross-links and reactions of a molecule's leftover ligands are left out, and only a few sorts of loss were searched. A form that has given off a by-product is assumed not to return, though on a hydroxylated oxide it might, by taking a neighbouring OH's proton.", "the_inhibitor's_fate": {"Ru(0001)": {"note": "These leave out a possible way of decomposing, which wasn't searched.", "r²SCAN+rVV10": ["thins or decomposes", "thins or decomposes", "thins or decomposes"], "rev-vdW-DF2": ["thins or decomposes", "thins or decomposes", "thins or decomposes"], "optB88-vdW": ["thins or decomposes", "thins or decomposes", "thins or decomposes"]}, "HfO₂": {"r²SCAN+rVV10": ["stays", "stays", "stays"], "rev-vdW-DF2": ["stays", "stays", "stays"], "optB88-vdW": ["stays", "stays", "stays"], "HSE06-D3(BJ)": ["stays", "stays", "stays"], "ωB97M-V": ["stays", "stays", "stays"]}}, "log10_of_the_precursor's_uptake_on_Ru(0001)_over_that_on_HfO₂": {"without the inhibitor": {"r²SCAN+rVV10": [0.0, 0.0, 0.0], "rev-vdW-DF2": [0.0, 0.0, 0.1], "optB88-vdW": [0.0, 0.0, 0.0], "spread": [0.0, 0.0, 0.1]}}, "at_250_C": {"the inhibitor": "By r²SCAN+rVV10, on Ru(0001) the inhibitor thins or decomposes, and on HfO₂ it stays. On Ru(0001) heat breaks up a better-held molecule of the layer in very roughly 10^-11 s (C₆H₁₇N₂Si* → CH₂* + C₅H₁₅N₂Si*, -0.6 eV), though its fragments may rejoin. What that leaves can differ from the calculated gap. On Ru(0001) H₂O removes a better-held molecule of the layer in about 10^1 s (C₆H₁₇N₂Si* + H₂O → SiMe₂(NMe₂)₂ + OH*, +0.8 eV), which may only thin it, as it's crowded. What that leaves can differ from the calculated gap. On HfO₂ H₂O removes a better-held molecule of the layer in about 10^1 s (C₄H₁₂NOSi* + H₂O → C₄H₁₃NOSi + OH*, +1.0 eV). What that leaves can differ from the calculated gap. On HfO₂ one more molecule would still lower the free energy, by about 0.7 eV, so a real layer may be denser, and may block better. On HfO₂ each of its molecules keeps a reactive group on its Si, whose further reactions are left out. The film's own surface is like HfO₂, so in this model further doses of the inhibitor would fare on the film as they do there.", "without the inhibitor": "By r²SCAN+rVV10, on Ru(0001) the precursor is taken up by reacting (Hf(NO₃)₄ → HfN₄O₁₁* + O*, in which further bonds part too), at about 10^4 s⁻¹. On Ru(0001) DFT didn't search for a barrier on the way to that path's start, so the rate may be too high. On HfO₂ the precursor binds by 2.5 eV and stays, and is assumed to be taken up at every collision, which is an upper limit, as any barrier on its way in is left out. Its calculated uptake is within tenfold on the two by all 3 methods. It's over 1 s⁻¹ on both by all 3 methods."}}, "run_times": {"about": "Measured hours of all the calculations that this pair draws on, most of which other records share. A card is a GPU.", "programs": ["dft", "dft", "PET-MAD-S 1.6.0", "dft-python", "simple-dftd3 1.7"], "r²SCAN+rVV10": {"core_hours": 1822.94, "card_hours": 0.11}, "rev-vdW-DF2": {"core_hours": 195.13}, "optB88-vdW": {"core_hours": 183.44}, "HSE06-D3(BJ)": {"core_hours": 163.78, "card_hours": 0.23}, "ωB97M-V": {"core_hours": 355.36, "card_hours": 0.4}, "searches, and other runs": {"core_hours": 805.6, "card_hours": 0.33}}}